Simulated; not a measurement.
{"formula": "SrCa(O2)2", "space_group": "C2", "property": "relaxed structure and formation energy", "method": {"name": "r²SCAN", "program": "dft", "known_error": "On oxides and halides in our tests, it missed measured formation enthalpies by 0.07 eV per atom and volumes by 1% on average. Its competing phases and elements may have used any of our builds. Put on one zero, their energies agreed within 0.13 meV per atom in nine of ten, but about one magnetic run in fifty ended in another state."}, "notes": ["A learned potential took the relaxation's first steps, and DFT finished it. No distortion of lower symmetry was looked for, except any that an order of spins or orbitals brings, so the crystal may be unstable against one.", "The hull is built from a list of measured and predicted phases of these elements, in the same method. Most of those were relaxed by a learned potential and then loosely by DFT, which in a few left the potential's cell as it was.", "A label such as O1 counts that element's sites, in the structure's order.", "The formation energy is relative to fcc Sr (ferromagnetic in r²SCAN, unlike the real metal; the moments lower that metal by about 8 meV per Sr atom), fcc Ca and O₂ molecules.", "Our list of phases has no other structure of this formula, so none was compared.", "The gap in r²SCAN is typically 20 to 30% too narrow, by our tests."], "structure": {"cell": {"a": 7.008, "b": 3.729, "c": 7.229, "beta": 118.41}, "sites": [["Sr", "2a", 0, 0, 0], ["Ca", "2b", 0, 0.2978, 0.5], ["O", "4c", 0.2298, -0.0021, 0.8198], ["O", "4c", 0.2502, 0.7995, 0.6507]], "relaxed_in": "r²SCAN", "before_relaxation": {"source": "a calculated one from the Open Quantum Materials Database", "space_group": "C2", "cell": {"a": 6.932, "b": 3.721, "c": 7.201, "beta": 118.25}, "sites": [["Sr", "2a", 0, 0, 0], ["Ca", "2b", 0, 0.2979, 0.5], ["O", "4c", 0.232, 0.0005, 0.8209], ["O", "4c", 0.2493, 0.7966, 0.6492]]}}, "values": {"formation_energy_eV_per_atom": -2.111, "energy_above_hull_meV_per_atom": 18, "cohesive_energy_eV_per_atom": 4.65, "band_gap_eV": 3.58, "gap_is_direct": false, "least_direct_gap_eV": 4.06, "density_g_per_cm3": 3.83, "volume_Å3_per_atom": 13.85, "magnetic_order": "none", "dimensions_of_bonding": 3, "is_polar": true, "nearest_neighbours_Å": {"O–O": 1.49, "Ca–O": 2.38, "Sr–O": 2.51}, "neighbours": {"Sr": "8 O at 2.51 to 2.55 Å", "Ca": "8 O at 2.38 to 2.46 Å", "O1": "1 O at 1.49 Å, 1 Ca at 2.38 Å and 3 Sr (1 at 2.51, 1 at 2.53 and 1 at 2.54 Å)", "O2": "1 O at 1.49 Å, 3 Ca (1 at 2.43, 1 at 2.44 and 1 at 2.46 Å) and 1 Sr at 2.55 Å"}, "shortest_distances_of_other_pairs_Å": {"Sr–Ca": 3.72, "Sr–Sr": 3.73, "Ca–Ca": 3.73}, "lowest_mixture_of_other_formulas": [{"formula": "CaO2", "space_group": "C2/c", "share_of_atoms": 0.5, "formation_energy_eV_per_atom": -2.161, "structure_is_from": "OQMD"}, {"formula": "SrO2", "space_group": "C2/c", "share_of_atoms": 0.5, "formation_energy_eV_per_atom": -2.097, "structure_is_from": "OQMD"}], "energy_above_that_mixture_meV_per_atom": 18}, "notes_on_the_results": {"notes": ["Through its 8 O, Sr shares edges with 6 Sr and 6 Ca. Through its 8 O, Ca shares edges with 6 Sr and 6 Ca.", "The SrO₂ in the mixture lies 9 meV per atom below a measured form, which is in space group I4/mmm (COD 1010114).", "The relaxed crystal is itself among the listed phases, one from OQMD.", "No moments survive from a start with parallel spins.", "The band gap is indirect, from the zone-boundary point k = (1, 0, 0) to a point near k = (0, 0.13, 0). The least direct gap lies at a point near k = (0, 0.18, 0). Here k is in the reciprocal axes of the conventional cell."]}, "run_times": {"relaxation_and_ground_state": ["The learned potential PET-MAD, first guess at the structure, which DFT may not use (6 atoms): 8 s on 4 vCPUs (AMD EPYC).", "r²SCAN single point, 2 runs (6 atoms): 5 s (120 k-points, spin-polarised) and 10 s (500 k-points) on 4 vCPUs.", "r²SCAN relaxation (6 atoms, 120 k-points, 5 steps): 5 s on 4 vCPUs (Intel Xeon 6975P-C).", "r²SCAN single point with band energies (6 atoms, 120 k-points, bands at 202 k-points): 3 s on one H100 GPU.", "r²SCAN single point with band energies, 2 runs (6 atoms, 120 k-points): 7 s (bands at 27 k-points) and 8 s (bands at 15 k-points) on 4 vCPUs (Intel Xeon).", "Together these used 2.9 vCPU-minutes and 3 s of an H100."]}}